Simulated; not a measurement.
{"formula": "LiScP2O7", "space_group": "P2_1", "property": "Seebeck coefficient against doping and temperature", "of": {"carriers": "electrons"}, "method": {"name": "Boltzmann equation at a constant relaxation time, on HSE06's bands with spin–orbit coupling, as our own script fitted them to its levels and r²SCAN's", "program": "The DFT code and BoltzTraP2 26.3.1", "known_error": "In our only tests with gaps over 1 eV in r²SCAN, on three oxides and TiCoSb, whose gaps reach 2.2 eV, it fell short of all 14 measured coefficients, typically by a third. Our checks add no k-points between the lines that a note describes, so a value can occasionally be off by several times what they show, above all where many bands cross near an edge, as in a supercell."}, "notes": ["Each mass is that of one parabolic band with as many electrons and the same conductivity or Seebeck coefficient.", "The values without an axis are for grains of all orientations side by side. In so low a symmetry the axes are the conductivity's principal ones, which are found anew at each doping and temperature.", "While one sign of carrier conducts, the coefficient depends on how the relaxation time changes with energy, and not on its length. The second set of values has scattering in proportion to the density of states, which in doped crystals missed measurements by more, nearly always falling short, and sometimes had the wrong sign.", "Doping only moves the Fermi level in the static crystal's bands, which is crude at 10²¹ per cm³. Phonon drag and polarons are left out, and whether the crystal can be so doped or so heated isn't calculated.", "The remaining notes are on the crystal's structure and ground state.", "The gap in r²SCAN is typically 20 to 30% too narrow, by our tests."], "caution": "Some of these results are doubtful; see the notes after them.", "structure": {"cell": {"a": 4.942, "b": 8.392, "c": 7.066, "beta": 109.56}, "sites": [["Li", "2a", 0.1831, 0, 0.1604], ["Sc", "2a", 0.2142, 0.3543, 0.2321], ["P", "2a", 0.2086, 0.0684, 0.5782], ["P", "2a", 0.4044, 0.676, 0.0325], ["O", "2a", 0.0523, 0.5301, 0.3657], ["O", "2a", 0.1377, 0.1522, 0.3765], ["O", "2a", 0.2025, 0.8185, 0.992], ["O", "2a", 0.2419, 0.5192, 0.0145], ["O", "2a", 0.3988, 0.1974, 0.7364], ["O", "2a", 0.3914, 0.9221, 0.5838], ["O", "2a", 0.3966, 0.1762, 0.0912]], "relaxed_in": "r²SCAN", "starting_structure": "a measured one from the Crystallography Open Database"}, "values": {"net_doping_per_cm3": [1e+18, 1e+19, 1e+20, 1e+21], "seebeck_coefficient_microvolt_per_K": {"300 K": [-656, -458, -264, -96], "600 K": [-747, -549, -351, -161], "900 K": [-798, -599, -401, -205]}, "seebeck_coefficient_with_scattering_by_density_of_states_microvolt_per_K": {"300 K": [-594, -396, -202, -34], "600 K": [-689, -491, -293, -101], "900 K": [-748, -550, -351, -154]}, "seebeck_coefficient_by_axis_microvolt_per_K": {"best conducting": {"300 K": [-665, -467, -274, null], "600 K": [-760, -562, -364, -174], "900 K": [-806, -608, -410, -213]}, "second": {"300 K": [-648, -450, -255, -81], "600 K": [-732, -534, -336, -145], "900 K": [-787, -589, -391, -197]}, "third": {"300 K": [-650, -452, -258, -90], "600 K": [-743, -544, -347, -155], "900 K": [-794, -595, -397, -198]}}, "conductivity_over_relaxation_time_1e18_per_ohm_m_s": {"300 K": [0.0062, 0.061, 0.59, 4.4], "600 K": [0.0032, 0.031, 0.31, 2.5], "900 K": [0.0017, 0.017, 0.17, 1.4]}, "conductivity_over_relaxation_time_by_axis_1e18_per_ohm_m_s": {"best conducting": {"300 K": [0.0075, 0.075, 0.73, null], "600 K": [0.0043, 0.042, 0.42, 3.5], "900 K": [0.0024, 0.024, 0.24, 2.1]}, "second": {"300 K": [0.0063, 0.062, 0.6, 4.2], "600 K": [0.0029, 0.029, 0.28, 2.2], "900 K": [0.0015, 0.015, 0.14, 1.2]}, "third": {"300 K": [0.0047, 0.047, 0.45, 3.2], "600 K": [0.0023, 0.023, 0.22, 1.8], "900 K": [0.0012, 0.012, 0.12, 1.0]}}, "fermi_level_above_the_conduction_band_bottom_eV": {"300 K": [-0.14, -0.08, -0.01, 0.07], "600 K": [-0.35, -0.23, -0.11, 0.02], "900 K": [-0.6, -0.42, -0.24, -0.05]}, "conductivity_mass_in_electron_masses": {"300 K": [4.6, 4.6, 4.7, 6.3], "600 K": [8.9, 9.0, 9.2, 11], "900 K": [17, 17, 17, 19]}, "seebeck_mass_in_electron_masses": {"300 K": [3.5, 3.5, 3.5, 3.4], "600 K": [3.6, 3.6, 3.6, 3.4], "900 K": [3.5, 3.5, 3.5, 3.3]}, "highest_power_factor_over_relaxation_time_1e10_W_per_m_K2_s": {"300 K": 5.3, "600 K": 6.7, "900 K": 6.1}, "doping_at_that_power_factor_per_cm3": {"300 K": 4e+20, "600 K": 7e+20, "900 K": 1e+21}, "seebeck_coefficient_at_that_power_factor_microvolt_per_K": {"300 K": -163, "600 K": -191, "900 K": -205}, "gap_of_these_bands_eV": 7.05}, "ground_state": {"method": "r²SCAN", "program": "dft", "energy_above_hull_meV_per_atom": 0, "magnetic_order": "none"}, "notes_on_the_results": {"notes": ["The bands are r²SCAN's, corrected by a fit to HSE06's own levels at 37 k-points. Near the edges the fit misses a point that is left out of it by about 2 meV, on average.", "The bands have a gap of 7.05 eV.", "Within 0.3 eV of their bottom, the conduction bands have minima at the zone-boundary point k = (0.5, 0, 0) (one valley), at the zone-boundary point k = (0.5, 0.5, 0) (one valley, in one spin–orbit branch, 0.15 eV higher), at the zone-boundary point k = (0, 0, 0.5) (one valley, 0.19 eV higher), at the zone-boundary point k = (0, 0, 0.5) (one valley, in one spin–orbit branch, 0.25 eV higher) and further off at other points. Here k is in the reciprocal axes of the conventional cell. Valleys with a barrier of under 15 meV between them count as one. Where the coupling parts the spins, a valley that is named for a point may lie beside it. Where two bands cross, the interpolation can make the crossing look like a valley.", "The sums count the calculated bands' states within 1.2 eV of the band edges, with BoltzTraP2's limit on the Fermi function's argument (fd._FD_XMAX) set to 60. For the second set, our script finds the mean squared velocity at each energy in bins of 0.005 meV, on up to eight randomly shifted k-meshes.", "BoltzTraP2 interpolated the bands from 238 k-points that symmetry leaves distinct, and misses further points near the edges by about 1 meV. The crystal's lattice planes lie up to 8.4 Å apart, so each k-point near a band edge was put on a line of 12 across the zone, at right angles to those planes. As a check, the sums were repeated with lines of half as many, and with a Fourier series that is smoother from one line to the next, each time with other random shifts. That changes the given tables of Seebeck coefficients and conductivities by 5% or less, with a coefficient's size taken as at least 86 μV/K and at most 500. Any that it changes by over 5%, or doesn't give, is null, as is an axis's coefficient wherever its conductivity is. So is any mass or power factor that rests on one, or itself changes by over 10%, or whose best doping isn't settled.", "The highest power factor is sought among the dopings of 10¹⁷ to 10²¹ per cm³ that give the coefficient the carriers' own sign, and leave the Fermi level within 0.5 eV of the gap. At 900 K it is still rising at one of those limits."]}, "run_times": {"this_property": ["r²SCAN+SOC single point with band energies, 4 runs (22 atoms, 40 k-points): from 26 s (bands at 5 k-points) to 1.8 min (bands at 52 k-points) on 16 vCPUs (Intel Xeon), summing to 4.0 min.", "Gaussian-process model of a hybrid's correction to the bands, 3 runs: 1 s each on 4 vCPUs (AMD EPYC), summing to 3 s.", "HSE06+SOC single point with band energies, 2 runs (22 atoms, 12 k-points, light settings): 4.8 min (bands at 18 k-points) and 4.9 min (bands at 12 k-points) on 16 vCPUs (Intel Xeon).", "r²SCAN+SOC single point with band energies, 2 runs (22 atoms, 40 k-points, bands at 91 k-points): 2.3 to 2.7 min each on 16 vCPUs (Intel Xeon).", "BoltzTraP2, band interpolation and Boltzmann transport, 3 runs (22 atoms, 34 bands): from 56 s to 79 s (both of those: 238 irreducible k-points) on 4 vCPUs (Intel Xeon), summing to 3.4 min.", "BoltzTraP2, band interpolation and search for valleys (22 atoms, 34 bands, 62 irreducible k-points): 3 s on 4 vCPUs (Intel Xeon).", "Together these used 5.2 vCPU-hours."]}}